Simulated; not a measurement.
{"formula": "Mg2CdZnSe4", "space_group": "I-42m", "property": "point defect", "of": {"defect": "Mg vacancy"}, "method": {"name": "HSE06 supercell at one k-point, with the atoms held where r²SCAN+rVV10 left them after a search in PBEsol, and corrected for its size", "program": "VASP 6.6.1, with our DFT code for the band gap and the permittivities, and pydefect 0.10.1 for the correction", "known_error": "This sort of defect wasn't checked systematically, but donors' levels deeper than 0.1 eV were 0.3 eV from measured ones on average, and anion vacancies' 0.5 eV; it binds localised holes less deeply than our study in r²SCAN, by up to 2 eV in the widest gaps."}, "notes": ["Charges from +4 to −2 were calculated, in a supercell of 48 atoms whose images lie 11.0 Å apart. There, at one mean-value k-point, away from Γ, VASP relaxed 42 defect structures with PBEsol, and then, with r²SCAN+rVV10, the best at each charge that the defect held. A relaxation stops, often at its first step in the second functional, once it is predicted to gain under 4 meV more in the first or 8 meV in the second, and that gain is counted. One that runs out of steps may have up to 50 meV left. The size correction (after Kumagai and Oba) uses a static permittivity of 7.9 to 8.1 by axis.", "VASP then ran HSE06 on six of the defect's structures and on the perfect cell, with the atoms held. Those are the states that were stable in r²SCAN or might become so, and the hybrid hasn't tested any other charge. The valence-band top is the perfect cell's highest level, moved by r²SCAN's step from its k-point to the true top, and the gap of 2.7 eV is HSE06's by our DFT code.", "At a charge of 0 or above, the vacancy's holes can bond the anions around it in many ways. So further starting structures brought those anions together, or moved one towards the empty site. The most promising new structures, if any, were also relaxed in r²SCAN+rVV10, and count where it finds them clearly lower. A still lower one isn't ruled out.", "The remaining notes are on the crystal's structure and ground state.", "The gap in r²SCAN+rVV10 is typically 20 to 30% too narrow, by our tests."], "caution": "Some of these results are doubtful; see the notes after them.", "structure": {"cell": {"a": 5.918, "c": 11.706}, "sites": [["Mg", "4d", 0, 0.5, 0.25], ["Cd", "2a", 0, 0, 0], ["Zn", "2b", 0, 0, 0.5], ["Se", "8i", 0.2359, 0.2359, 0.3755]], "relaxed_in": "r²SCAN+rVV10", "starting_structure": "a calculated one from the Alexandria database"}, "values": {"host_band_gap_eV": 2.71, "stable_charges": [2, 0, -2], "further_charges_may_be_stable": true, "transition_levels": [{"charges": "+2/0", "above_valence_band_eV": 0.68, "below_conduction_band_eV": 2.04}, {"charges": "0/-2", "above_valence_band_eV": 1.22, "below_conduction_band_eV": 1.49}]}, "ground_state": {"method": "r²SCAN+rVV10", "program": "our DFT code", "energy_above_hull_meV_per_atom": 20, "magnetic_order": "none"}, "notes_on_the_results": {"notes": ["As the Fermi level rises through the gap, the defect's charge goes from +2 to 0, then −2. (+2/0) lies 0.68 eV above the valence-band top and 2.04 eV below the conduction-band bottom. It takes more than one electron at once, and there the charge +1 lies at most 0.68 eV higher (which is what a free hole adds to the charge of 0), so the size of any negative U isn't known. (0/−2) lies 1.22 eV above the valence-band top and 1.49 eV below the conduction-band bottom. It takes more than one electron at once, but there the charge −1 lies 0.05 eV higher, so near that a negative U isn't shown.", "Counting from the valence-band top, the study from r²SCAN+rVV10's energies, in the same gap, has (+2/0) at 0.59 eV; (0/−1) unsettled at 0.65 eV; (−1/−2) at 1.55 eV. That study's energy at a charge of −1 isn't plain r²SCAN's, whose self-interaction tends to spread a carrier. The trapped hole's energy is taken from its orbital, as calculated in the same structure without that carrier.", "At a charge of −2, its 4 nearest Se (at first 2.56 Å away) move about 0.15 Å inwards. At a charge of 0, one Se atom nearby moves 1.3 Å towards the site, and then has 1 Se at 2.44 Å, 1 Mg at 2.68 Å and 1 Cd at 2.73 Å. At a charge of +2, one Se atom nearby moves 3.2 Å, into the empty site, and then has 3 Se at 2.57 to 2.62 Å.", "With self-interaction taken out, the study in r²SCAN traps a hole 1.55 eV from the valence-band top, at a charge of −1. Methods can differ by half an eV or more on such a carrier, even on one structure.", "At a charge of +2 it has in effect become Se on Mg's site beside a vacancy of Se. No barrier to that change was calculated, so a plain vacancy may persist, with other levels. Only the nearest neighbours are listed, so longer bonds may be left out.", "HSE06 often makes so wide a gap too narrow, by a few tenths of an eV or, in the widest, by over 2 eV, so levels may lie further from one edge or both than is given, and one just inside the true gap may be missed."]}, "run_times": {"this_property": ["Our DFT code, r²SCAN single point, 2 runs (8 atoms): 6 s (75 k-points) and 11 s (200 k-points) on 4 vCPUs.", "Our DFT code, r²SCAN single point with band energies, 3 runs (8 atoms): from 5 s (75 k-points, bands at 3 k-points) to 17 s (75 k-points, bands at 49 k-points) on 4 vCPUs, summing to 30 s.", "Our DFT code, HSE06 single point (8 atoms, 75 k-points): 55 s on 16 vCPUs (AMD EPYC).", "Our DFT code, r²SCAN DFPT Γ-point phonons, permittivity and Born charges with their ground state (8 atoms, 75 k-points, further k-points of its own for the field's response): 23 s on 16 vCPUs (AMD EPYC).", "pydefect, finite-size charge corrections, 52 runs: 2 to 5 s each on 4 vCPUs, summing to 2.4 min.", "Its runs, timed or not, include those on the perfect crystal, and the semilocal search for the defect's structures."]}}